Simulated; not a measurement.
{"formula": "CaPt2Al2", "space_group": "I4/mmm", "property": "optical response and colour of a metal", "method": {"name": "r²SCAN", "program": "dft", "known_error": "In our tests on 21 metals, its reflectance near 633 nm missed the measured one by 4 percentage points in the median, but by 19 to 28 in copper, TiN and AuAl₂, and in an earlier test by 38 in VN."}, "notes": ["The spectrum is that of independent particles, without local fields or spin–orbit coupling. The free electrons' damping isn't calculated, but taken as 0.1 eV. The transitions between bands are smeared by 0.1 eV, and their lifetimes, which would smooth peaks and dips, are left out.", "A reflectance is a flat surface's at normal incidence, and the colour is that of its mirror reflection in daylight. They and ε are means over polarisations. The film is free-standing and has that mean ε, and the sunlight is AM1.5G. The sphere is far smaller than the wavelength, and a value for a range is a mean over photon energy. The dip is the lowest clear local minimum from 390 to 750 nm, and its place is only rough.", "The lowest plasmon is taken as the first energy at which ε₁ rises through zero with an ε₂ under 2, or under 5 if that zero is sharp. The strongest peak of energy loss can lie far higher. Over 8 eV ε₁ often grazes zero, so the plasmon can be many eV wide, and another zero could have counted. Its energy hasn't been tested against measurement."], "values": {"unscreened_plasma_energy_of_free_electrons_eV": 6.04, "least_unscreened_plasma_energy_over_polarisations_eV": 4.89, "polarisation_of_plasmon_and_onset": "across c", "lowest_plasmon_eV": 14.41, "interband_onset_eV": null, "reflectance_percent": {"450 nm": 57, "550 nm": 73, "633 nm": 75, "650 nm": 74}, "permittivity_at_633_nm": {"ε1": -16, "ε2": 13}, "dip_in_reflectance": {"wavelength_nm": 390, "reflectance_percent": 35}, "interband_ε2": {"0.5 eV": 65, "0.75 eV": 38, "1 eV": 33, "1.25 eV": 28, "1.5 eV": 24, "2 eV": 12, "3 eV": 5.0, "5 eV": 4.4}, "plasmonic_quality_−ε1/ε2_at_633_nm": 1.2, "colour_CIELAB": {"L*": 88, "a*": -4, "b*": 14, "C*": 14}, "sunlight_absorbed_by_an_opaque_piece_percent": 28, "daylight_through_a_10_nm_film_percent": 36, "width_of_hyperbolic_range_eV": 0.0, "absorption_of_a_small_sphere_in_water_um2_per_um3": {"400 to 700 nm": 31, "700 to 1350 nm": 3.7}, "mean_interband_ε2_from_800_to_2500_nm": 35}, "structure": {"cell": {"a": 4.073, "c": 11.281}, "sites": [["Ca", "2a", 0, 0, 0], ["Pt", "4e", 0, 0, 0.3794], ["Al", "4d", 0, 0.5, 0.25]], "relaxed_in": "r²SCAN", "starting_structure": "a calculated one from the Open Quantum Materials Database"}, "ground_state": {"method": "r²SCAN", "program": "dft", "energy_above_hull_meV_per_atom": 0, "magnetic_order": "none"}, "notes_on_the_results": {"notes": ["The free electrons' plasma energy is 6.04 eV (6.5 across c and 4.9 along c). The plasmon is given for light polarised across c, where the crystal conducts best. That polarisation's ε₁ first rises through zero at 3.18 eV, but with an ε₂ of 5.8 that is too damped to count as a plasmon. The lowest zero that is sharp, or has little loss, is the plasmon at 14.41 eV. By axis, the lowest plasmons are: none under 8 eV (a zero at 3.18 eV is too damped) across c and 7.09 eV along c.", "Up to 8 eV, the mean ε₂ of the transitions between bands has a local peak of 7.6 at 3.5 eV. For light polarised across c, the ε₂ of the transitions between bands is already over 1 at 0.3 eV, the lowest energy that is looked at, so no onset is given. A clear window, in which it stays under 1 just above the plasmon, is looked for only where the plasmon lies under 5 eV.", "At 633 nm, depending on the polarisation, it reflects 73% across c and 78% along c, a contrast of 6 points by the unrounded values.", "Between 0.5 and 5 eV, a small sphere of it in water absorbs with its most prominent peak at 2.86 eV, where its cross-section for each volume is 63 μm² per μm³ and ε is −2.5 + 4.7i for the polarisation that absorbs most. By 5 eV that cross-section has risen further, to 92. The sphere's plasmon needs ε₁ near −3.5 and a small ε₂.", "From 5.20 eV to 5.67 eV, ε₁ is negative for one polarisation and positive for another, and that is the widest of several such stretches. But to count as hyperbolic it has to be larger in size than ε₂ in both, and no such range is 0.05 eV wide. Within that stretch it comes nearest at 5.40 eV, where ε is 0.51 + 4.7i across c and −1.3 + 4.2i along c."]}, "run_times": {"this_property": ["r²SCAN single point with independent-particle optics (5 atoms, 800 k-points, 43 empty bands, k·p interpolation between the k-points): 6.2 min on 4 vCPUs (AMD EPYC)."]}}